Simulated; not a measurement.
{"formula": "C11H12Au2Cl8N2", "space_group": "Ima2", "property": "relaxed structure and formation energy", "method": {"name": "r²SCAN+rVV10", "program": "dft", "known_error": "On molecular and organic crystals with hydrogen in our tests, none with a Hubbard U, it put 14 formation energies 0.1 eV per atom below their measured enthalpies, and made volumes 5% too small, on average. Its competing phases and elements may have used any of our builds. Put on one zero, their energies agreed within 0.13 meV per atom in nine of ten, but about one magnetic run in fifty ended in another state."}, "notes": ["The values with spin–orbit coupling rest on a further run, with no atom moved. All the others leave it out.", "The hull is built from a list of measured and predicted phases of these elements, in the same method. Most of those were relaxed by a learned potential and then loosely by DFT, which in a few left the potential's cell as it was.", "In our tests the cohesive energies of 22 transition metals missed by 0.4 eV per atom on average, and a compound carries its elements' errors in proportion.", "The formation energy leaves out zero-point energy, which matters with so much hydrogen.", "The cohesive energy is relative to free atoms, and not to free molecules.", "An organic compound can lie far above the hull and still keep, since its bonds change only over high barriers.", "The groups are judged by their atoms' distances, and leave out bonds to metals.", "A label such as H1 counts that element's sites, in the structure's order.", "The formation energy is relative to N₂ molecules, H₂ molecules, fcc Au, graphite and Cl₂ molecules.", "Our list of phases has no other structure of this formula, so none was compared."], "caution": "Some of these results are doubtful; see the notes after them.", "structure": {"cell": {"a": 15.705, "b": 17.128, "c": 7.366}, "sites": [["N", "8c", 0.0067, 0.0705, 0.004], ["H", "8c", 0.0203, 0.238, 0.2436], ["H", "8c", 0.0564, 0.5043, 0.7011], ["H", "8c", 0.1216, 0.5644, 0.4375], ["H", "8c", 0.1177, 0.6894, 0.2625], ["H", "8c", 0.1344, 0.0825, 0.0691], ["H", "8c", 0.1484, 0.2076, 0.8967], ["Au", "4b", 0.25, 0.1066, 0.474], ["Au", "4b", 0.25, 0.6315, 0.8707], ["C", "4a", 0, 0, 0.1158], ["C", "8c", 0.0163, 0.2074, 0.8166], ["C", "8c", 0.064, 0.5983, 0.4212], ["C", "8c", 0.0606, 0.6673, 0.3263], ["C", "8c", 0.0818, 0.1086, -0.0035], ["C", "8c", 0.0879, 0.1776, 0.9023], ["Cl", "4b", 0.25, 0.0244, 0.7209], ["Cl", "4b", 0.25, 0.1922, 0.2309], ["Cl", "4b", 0.25, 0.5309, 0.6606], ["Cl", "4b", 0.25, 0.7349, 0.0688], ["Cl", "8c", 0.1038, 0.6308, 0.8759], ["Cl", "8c", 0.1034, 0.1052, 0.4703]], "relaxed_in": "r²SCAN+rVV10", "before_relaxation": {"source": "a measured one from the Crystallography Open Database", "space_group": "Ima2", "cell": {"a": 15.615, "b": 17.653, "c": 7.563}, "sites": [["N", "8c", 0.0081, 0.0709, 0], ["H", "8c", 0.009, 0.2474, 0.2648], ["H", "8c", 0.0459, 0.5012, 0.6976], ["H", "8c", 0.1122, 0.5581, 0.4116], ["H", "8c", 0.1148, 0.6736, 0.2553], ["H", "8c", 0.1292, 0.0962, 0.0835], ["H", "8c", 0.1315, 0.2152, 0.9289], ["Au", "4b", 0.25, 0.1044, 0.489], ["Au", "4b", 0.25, 0.6296, 0.859], ["C", "4a", 0, 0, 0.109], ["C", "8c", 0.009, 0.2035, 0.828], ["C", "8c", 0.0618, 0.592, 0.414], ["C", "8c", 0.0643, 0.6591, 0.327], ["C", "8c", 0.0794, 0.1135, 0.013], ["C", "8c", 0.0803, 0.182, 0.924], ["Cl", "4b", 0.25, 0.023, 0.719], ["Cl", "4b", 0.25, 0.1878, 0.256], ["Cl", "4b", 0.25, 0.5331, 0.66], ["Cl", "4b", 0.25, 0.7274, 0.047], ["Cl", "8c", 0.1038, 0.6304, 0.874], ["Cl", "8c", 0.1046, 0.1001, 0.498]]}}, "values": {"formation_energy_eV_per_atom": -0.24, "energy_above_hull_meV_per_atom": 187, "cohesive_energy_eV_per_atom": 4.26, "band_gap_eV": 1.87, "gap_is_direct": true, "least_direct_gap_eV": 1.87, "density_g_per_cm3": 2.85, "volume_Å3_per_atom": 14.15, "magnetic_order": "none", "formation_energy_with_spin_orbit_eV_per_atom": -0.243, "band_gap_with_spin_orbit_eV": 1.82, "least_direct_gap_with_spin_orbit_eV": 1.84, "covalent_groups_of_non_metals_per_formula_unit": {"C11H12N2": 1}, "dimensions_of_bonding": 0, "is_polar": true, "nearest_neighbours_Å": {"H–C": 1.08, "N–C": 1.35, "Au–Cl": 2.29}, "neighbours": {"N": "3 C (2 at 1.35 and 1 at 1.46 Å)", "H1, H2, H3, H4, H5 and H6": "1 C at 1.08 to 1.09 Å", "Au1": "4 Cl (3 at 2.30 and 1 at 2.31 Å) [AuCl₄ square]", "Au2": "5 Cl (4 at 2.29 to 2.32 and 1 at 3.19 Å) [AuCl₄ square; 1 more Cl at 3.71 Å]", "C1": "2 H at 1.09 Å (109° apart) and 2 N at 1.46 Å (N–C–N 112°)", "C2, C4 and C6": "1 H at 1.08 Å and 2 C at 1.37 to 1.39 Å (C–C–C 119 to 120°)", "C3 and C5": "1 H at 1.08 Å, 1 N at 1.35 Å and 1 C at 1.37 Å (N–C–C 120°)", "Cl1, Cl2, Cl3, Cl5 and Cl6": "1 Au at 2.30 to 2.32 Å", "Cl4": "2 Au at 2.29 and 3.19 Å (175° apart)"}, "lowest_mixture_of_other_formulas": [{"formula": "NH4(HCl)3Cl", "space_group": "R3c", "share_of_atoms": 0.343, "formation_energy_eV_per_atom": -0.674, "structure_is_by_analogy": true}, {"formula": "C", "share_of_atoms": 0.314}, {"formula": "NH4AuCl3", "space_group": "P-1", "share_of_atoms": 0.257, "formation_energy_eV_per_atom": -0.619, "structure_is_from": "Alexandria"}, {"formula": "HCl", "space_group": "Cmc2_1", "share_of_atoms": 0.057, "formation_energy_eV_per_atom": -0.632, "structure_is_from": "the Materials Project"}, {"formula": "Au", "share_of_atoms": 0.029}], "energy_above_that_mixture_meV_per_atom": 187}, "measured": ["Measured at 298 K: a = 15.615 Å, b = 17.653 Å and c = 7.563 Å (Al-Ktaifani and Rukiah, Acta Crystallographica C, 2012; COD 2018660). The relaxed volume is 5.0% smaller. In the measured cell, the relaxed fractional coordinates put every atom but H within 0.25 Å of its measured place, and every H within 0.36 Å. A measured place of H is often rough, above all where it was found with X-rays, which hardly see H and put it too near the atom that it is bonded to."], "notes_on_the_results": {"notes": ["DFT reaches this structure both by itself and after a learned potential has taken the relaxation's first steps. No distortion of lower symmetry was looked for, except any that an order of spins or orbitals brings, so the crystal may be unstable against one.", "Through its 4 Cl, Au1 shares no corner. Through its 5 Cl, Au2 shares corners with 2 Au (Au–Cl–Au 175°). That count leaves out N and C.", "The strongest bonds, judged by their lengths, form separate C₁₁H₁₂N₂ and AuCl₄ groups, and the shortest contact between those is H–Cl at 2.63 Å. Between atoms other than H it is Au–Cl at 3.19 Å.", "No moments survive from a start with parallel spins.", "The band gap is direct, at the zone-boundary point k = (0, 1, 0). The valence bands are as high at a point near k = (0, 0.64, 0), to within 0.01 eV. Here k is in the reciprocal axes of the conventional cell.", "In our tests on crystals of molecules, so narrow a gap in r²SCAN+rVV10 was typically 25 to 40% narrower than HSE06's."]}, "run_times": {"relaxation_and_ground_state": ["The learned potential PET-MAD, first guess at the structure, which DFT may not use (70 atoms): 40 s on 4 vCPUs (AMD EPYC).", "r²SCAN+rVV10 single point, 3 runs (70 atoms): from 24 s (16 k-points) to 36 s (12 k-points, spin-polarised) on 16 vCPUs (Intel Xeon), summing to 92 s.", "r²SCAN+rVV10 relaxation, 4 runs (70 atoms): from 28 s (16 k-points, 8 steps) to 68 s (45 k-points, 2 steps) on 16 vCPUs (Intel Xeon), summing to 3.2 min.", "r²SCAN+rVV10 single point with band energies, 2 runs (70 atoms, 12 k-points): 39 s (bands at 18 k-points) and 50 s (bands at 37 k-points) on 16 vCPUs (Intel Xeon).", "r²SCAN+rVV10+SOC single point with band energies (70 atoms, 16 k-points, bands at 9 k-points): 1.9 min on 16 vCPUs (Intel Xeon).", "Together these used 2.2 vCPU-hours."]}}